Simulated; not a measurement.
{"material": "amorphous Si₆₅B₃₅ oxynitride with 55% N", "nominal_atomic_percent": {"B": 14.4, "N": 32.38, "O": 26.49, "Si": 26.73}, "how_its_cells_were_made": "The learned potential PET-MAD-S 1.6 cooled 6 melts of about 100 atoms (starting temperature 3800 to 4300 K) at 100 to 120 K/ps, with its pressure corrected to DFT's, to 45% of their starting temperature, and then to 300 K in a few ps. VASP, in r²SCAN+rVV10 without spin, then relaxed each glass's atoms and volume at 0 K. Springs kept the hot anions from pairing. So fast a quench leaves more disorder than a real glass has, and the composition may really crystallise or unmix.", "caution": "Some of these results are doubtful; see the notes after them.", "cell": "Number 5 of 6. One cell's values scatter about the glass's.", "atoms_in_the_cell": {"B": 14, "N": 32, "O": 27, "Si": 27}, "structure": {"method": "A learned potential's quench, last relaxed in r²SCAN+rVV10 by our DFT code.", "cubic_cell_side_angstrom": 10.565, "positions_angstrom": {"B": [[1.24, 4.37, 5.71], [4.58, 9.76, 7.47], [10.41, 5.19, 4.23], [3.41, 5.12, 4.55], [9.81, 5.76, 6.78], [9.53, 7.29, 8.74], [1.43, 6.67, 4.85], [6.54, 8.6, 4.92], [6.72, 4.06, 3.82], [3.28, 6.9, 2.78], [9.32, 3.88, 0.06], [6.93, 9.88, 1.27], [5.33, 2.42, 10.37], [2.65, 9.18, 2.93]], "N": [[4.22, 9.43, 8.8], [10.48, 8.62, 1.32], [6.92, 7.34, 5.07], [9.05, 8.15, 9.56], [0.08, 3.62, 0.42], [5.69, 1.37, 9.4], [3.93, 9.71, 3.29], [10.26, 4.27, 3.13], [6.18, 0.4, 1.9], [8.19, 9.36, 1.63], [1.53, 2.89, 5.75], [3.95, 3.23, 7.35], [5.68, 5.46, 6.95], [6.15, 9.85, 4.75], [2.19, 5.4, 5.28], [4.09, 3.79, 4.88], [10.42, 4.93, 5.74], [1.57, 8.06, 5.2], [8.4, 4.9, 0.55], [6.2, 2.75, 3.52], [6.32, 2.87, 0.78], [3.84, 10.21, 0.52], [1.85, 7.92, 10.03], [4.03, 3.01, 10.34], [6.38, 9.36, 0.02], [4.04, 1.33, 5.08], [3.88, 1.82, 2.35], [3.8, 9.43, 6.29], [8.58, 2.97, 9.76], [2.52, 7.9, 2.19], [3.82, 5.98, 3.5], [10.44, 6.56, 7.97]], "O": [[8.44, 5.88, 6.78], [8.07, 1.0, 8.01], [5.72, 10.53, 7.28], [6.72, 4.47, 5.14], [1.52, 9.85, 3.25], [2.26, 3.9, 1.88], [6.31, 4.44, 9.24], [1.84, 3.67, 8.98], [8.8, 6.89, 2.6], [4.37, 7.58, 0.21], [7.21, 4.89, 2.9], [1.86, 1.77, 0.35], [6.64, 6.78, 1.13], [8.49, 2.14, 2.35], [0.85, 6.03, 1.23], [2.65, 7.1, 7.5], [0.43, 6.41, 3.93], [9.72, 8.96, 4.03], [0.52, 1.75, 3.33], [0.62, 0.17, 5.48], [6.37, 2.58, 6.84], [3.95, 5.32, 9.03], [9.47, 2.32, 4.95], [9.25, 0.22, 10.25], [0.09, 1.77, 8.83], [6.17, 7.04, 9.06], [1.28, 9.02, 7.66]], "Si": [[6.86, 1.98, 2.13], [4.56, 2.43, 3.83], [7.27, 3.85, 10.36], [3.22, 2.6, 5.95], [3.39, 8.74, 10.17], [1.34, 7.53, 8.42], [0.64, 9.39, 4.51], [9.09, 1.44, 9.19], [5.98, 7.69, 10.54], [9.27, 8.44, 2.55], [5.4, 3.84, 6.41], [5.47, 5.67, 8.59], [0.96, 2.64, 9.88], [7.01, 6.0, 5.97], [4.44, 0.18, 2.02], [5.14, 10.39, 9.92], [2.44, 8.49, 6.6], [6.47, 1.29, 7.84], [9.69, 2.63, 3.33], [3.45, 3.77, 8.9], [3.02, 2.64, 1.13], [4.53, 10.19, 4.89], [9.26, 9.27, 0.23], [1.21, 7.59, 1.05], [0.75, 4.5, 1.71], [0.45, 1.72, 5.01], [7.82, 5.9, 1.8]]}}, "density": {"method": "The volume that VASP's r²SCAN+rVV10 gave after the learned potential's quench.", "known_error": "It was 4% from the measured density (root mean square) in 45 oxide glasses and dense films.", "g_per_cm3": 2.52}, "thermal_conductivity": {"method": "Calculated by the harmonic theory of Allen and Feldman, in r²SCAN+rVV10 without spin, by our plane-wave PAW DFT code. That relaxed the cell's atoms again at its volume, to 0.003 eV/Å, and found its force constants by perturbation theory, at 500 eV and Γ. They were interpolated to 4×4×4 wavevectors, with the long-ranged forces of the Born charges. A mode's diffusivity sums its couplings to the others by the heat flux, and we gave that sum's delta function a Gaussian's standard deviation of 1.9 meV, which is four spacings of the lower half of the modes. The modes have Bose–Einstein statistics, and the structure is frozen at every temperature. Anharmonicity, the long free paths of sound waves, any electrons' heat and a film's interfaces are left out.", "known_error": "It usually reads low, and it failed its check on films. For about 55 bulk oxide glasses at room temperature, it gave a median 0.8 of the measured value, and 0.65 to 1.1 for eight in ten. About a quarter of those were measured as diffusivities, which we multiplied by our own heat capacities. For 19 oxide and nitride films the median was 0.8 too, but that range was 0.5 to 1.6, and it predicted the changes between one laboratory's films no better than assuming none. In–Zn and In–Ga–Zn oxides read 0.45 to 0.75, and no oxide of Hf or Zr could be checked. Other temperatures are nearly unchecked, and the cold values can be much lower still, as Si₃N₄'s was at 100 K.", "cautions": ["Some of these results are doubtful; see the notes after them."], "at_300_k_w_per_m_k": 1.02, "along_x_y_and_z_at_300_k_w_per_m_k": [1.01, 1.07, 0.975], "by_temperature_w_per_m_k": {"100 K": 0.412, "150 K": 0.627, "200 K": 0.792, "250 K": 0.918, "300 K": 1.02, "400 K": 1.16, "500 K": 1.24, "600 K": 1.3}, "notes_on_the_results": {"cautions": ["In this cell, halving or doubling the Gaussian changes the value at 100 K by 10%."]}}, "dielectric_response": {"method": "Perturbation theory in r²SCAN+rVV10 by our DFT code, on a shifted 2×2×2 mesh, with the ions' part from the harmonic modes at Γ. One soft mode can dominate that part in a cell.", "known_error": "These weren't themselves checked against measurements. In 356 oxide cells both constants were a median 2% above those of a method in VASP, whose static constant erred by about 25% against measured oxides. That one was 1.6 to 1.8 times too high for five of nine films with much La or Zr, and only 0.4 to 0.6 of the four highest measured constants, those of Nb₂O₅, SrTa₂O₆, LaLuO₃ and a bismuth borate.", "electronic_dielectric_constant": 3.06, "static_dielectric_constant": 5.52, "mean_born_charges_e": {"B": 2.01, "N": -2.13, "O": -1.77, "Si": 3.25}}, "notes_on_the_results": {"caution": ["In this cell, as last relaxed in r²SCAN+rVV10 by our DFT code, boron has only two neighbours within 2 Å at 3 of 14 sites. The learned potential's fast quench often leaves such atoms, which a real glass needn't have. In r²SCAN+rVV10, cells with them typically have a harmonic mode at 1,800 to 2,100 cm⁻¹, which cells without them lack."]}, "run_times": ["r²SCAN+rVV10 relaxation, perturbation theory with a field and Allen–Feldman sums in our DFT code (100 atoms): 351 s on 16 vCPUs (AMD EPYC)."]}